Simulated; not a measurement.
{"formula": "FrTlH", "space_group": "R-3m", "property": "electric field gradients and quadrupole couplings", "method": {"name": "r²SCAN+rVV10", "program": "dft", "known_error": "In our tests on 74 crystals, 83 quadrupole couplings of various elements lay typically 10% from the measured ones, and within 25% four times in five, though small ones can be far off."}, "notes": ["The gradients are for atoms at rest. Vzz is the tensor's principal value of largest size. A coupling is the size of eQVzz/h, for the isotope's tabulated quadrupole moment Q (Stone, IAEA, INDC(NDS)-0833, 2021).", "Spin–orbit coupling is left out, which can move the gradients at and beside Tl. In our tests it moved some heavy elements' by next to nothing, and Bi's in Bi₂Se₃ by over half.", "We haven't compared a gradient at Fr and Tl with measurement, so the known error doesn't cover it.", "Our tests had no ²H.", "The remaining notes are on the crystal's structure and ground state.", "Nearly all the compounds of Fr from which the hull is built are copies of like elements' compounds, so a missing competing phase is likelier than usual.", "The ground state's two gaps alone don't show whether spin–orbit coupling has inverted the bands."], "caution": "Some of these results are doubtful; see the notes after them.", "values": {"sites": {"Fr": {"Vzz_1e21_V_per_m2": 4.26, "asymmetry": 0.0}, "Tl": {"Vzz_1e21_V_per_m2": 1.49, "asymmetry": 0.0}, "H": {"Vzz_1e21_V_per_m2": 0.34, "asymmetry": 0.0, "Vzz_axis": "along c (towards a neighbouring Tl)", "isotope": "2H", "quadrupole_coupling_size_MHz": 0.023, "highest_NQR_line_MHz": 0.017}}}, "structure": {"cell": {"a": 5.427, "c": 23.309}, "sites": [["Fr", "6c", 0, 0, 0.1025], ["Tl", "6c", 0, 0, 0.3273], ["H", "6c", 0, 0, 0.2412]], "relaxed_in": "r²SCAN+rVV10", "starting_structure": "a guess, made by putting other elements into another crystal's structure, with its cell estimated from like compounds, by learned potentials and a fit to DFT's volumes"}, "ground_state": {"method": "r²SCAN+rVV10", "program": "dft", "energy_above_hull_meV_per_atom": 0, "magnetic_order": "none"}, "notes_on_the_results": {"notes": ["At Fr and Tl, a coarser mesh of k-points may change the gradient by up to a quarter, or by 0.04 × 10²¹ V/m² where it is small.", "The remaining notes are on the crystal's structure and ground state.", "The ground state's bands, in r²SCAN+rVV10, touch or overlap only slightly, and that functional can close a real gap."]}, "run_times": {"this_property": ["r²SCAN+rVV10 single point with electric field gradients, 2 runs (6 atoms): 13 s (1,323 k-points) and 15 s (2,646 k-points) on 16 vCPUs (Intel Xeon)."]}}